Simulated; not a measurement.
{"formula": "CdSnSb2", "space_group": "I-42d", "property": "dielectric response", "method": {"name": "r²SCAN perturbation theory for the field, and r²SCAN+rVV10 finite displacements for the vibrations, at 0 K", "program": "dft", "known_error": "In our tests against measurements, in r²SCAN, electronic permittivities were typically 5% off (81 crystals)."}, "notes": ["HSE06, or a U, can also open a gap in a crystal that is really a metal, and an insulator's response then doesn't apply to it."], "caution": "The crystal's structure or ground state is in some doubt; see the notes after the results.", "values": {"static_permittivity": null, "electronic_permittivity": null, "ionic_permittivity": null, "refractive_index": null, "principal_refractive_indices": null, "birefringence": null, "reflectance_below_the_gap": null, "electronic_polarisability_Å3_per_formula_unit": null, "static_permittivity_tensor": null, "electronic_permittivity_tensor": null, "born_charges_e": null, "infrared_active_frequencies_cm-1": null, "permittivity_that_each_adds": null, "other_optical_frequencies_cm-1": null, "highest_polar_longitudinal_frequency_cm-1": null}, "structure": {"cell": {"a": 6.533, "c": 12.901}, "sites": [["Cd", "4a", 0, 0, 0], ["Sn", "4b", 0, 0, 0.5], ["Sb", "8d", 0.2481, 0.25, 0.125]], "relaxed_in": "r²SCAN+rVV10", "starting_structure": "a calculated one from the Materials Project"}, "ground_state": {"method": "r²SCAN+rVV10", "program": "dft", "energy_above_hull_meV_per_atom": 0, "magnetic_order": "none"}, "notes_on_the_results": {"notes": ["No permittivity is given. In r²SCAN+rVV10 the crystal has no gap, so it screens a steady field completely.", "The crystal has no gap in r²SCAN+rVV10, and a separate run found one of 0.19 eV in HSE06. Band gap in HSE06, with spin–orbit coupling: none, or under 0.05 eV, against 0.19 eV without it.", "The remaining notes are on the crystal's structure and ground state.", "The ground state's bands, in r²SCAN+rVV10, touch or overlap only slightly, and that functional can close a real gap."]}}